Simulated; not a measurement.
{"formula": "RbLaSiS4", "space_group": "Pnma", "property": "band gap under pressure", "method": {"name": "r²SCAN+rVV10, from cells of slightly less and more volume with the shape and atoms relaxed, at 0 K", "program": "dft", "known_error": "In our tests of r²SCAN on nine mostly stiff crystals without moments, the gap's dE/d ln V was on average 1.0 eV from the measured one and its dE/dP 7 meV per GPa, though a soft crystal's error per GPa can be many times that."}, "notes": ["The remaining notes are on the crystal's structure and ground state.", "The gap in r²SCAN+rVV10 is typically 20 to 30% too narrow, by our tests."], "values": {"gap_slope_with_pressure_meV_per_GPa": -39.9, "gap_slope_with_log_volume_eV": 1.05, "least_direct_gap_slope_with_log_volume_eV": 1.36, "hydrostatic_bulk_modulus_GPa": 26.3}, "structure": {"cell": {"a": 17.106, "b": 6.624, "c": 6.523}, "sites": [["Rb", "4c", 0.216, 0.25, 0.0245], ["La", "4c", 0.4753, 0.25, 0.2117], ["Si", "4c", 0.4081, 0.25, 0.7154], ["S", "4c", 0.0292, 0.25, 0.8644], ["S", "4c", 0.3345, 0.25, 0.4583], ["S", "8d", 0.1112, 0.0021, 0.4097]], "relaxed_in": "r²SCAN+rVV10", "starting_structure": "a calculated one from the Materials Project"}, "ground_state": {"method": "r²SCAN+rVV10", "program": "dft", "energy_above_hull_meV_per_atom": 0, "band_gap_eV": 3.12, "magnetic_order": "none"}, "notes_on_the_results": {"notes": ["With 2% less and more volume (steps of 0.02 in ln V), and the shape and atoms relaxed, the pressure changes by +0.55 and −0.50 GPa, which is a bulk modulus of 26.3 GPa. Each 1% of volume changes a by 0.39%, b by 0.23% and c by 0.38%.", "The r²SCAN+rVV10 gap changes by −22 meV when squeezed and by +20 meV when stretched, so dE/d ln V is 1.05 eV and dE/dP is −39.9 meV per GPa.", "The least direct gap changes by −28 meV when squeezed and by +27 meV when stretched, so its dE/d ln V is 1.36 eV and its dE/dP is −51.9 meV per GPa."]}, "run_times": {"this_property": ["r²SCAN+rVV10 relaxation in a fixed cell, 8 runs (28 atoms, 60 k-points): from 26 s (3 steps) to 43 s (5 steps) on 16 vCPUs (AMD EPYC), summing to 4.5 min.", "r²SCAN+rVV10 single point with band energies, 3 runs (28 atoms, 18 k-points): from 15 s (bands at 27 k-points) to 17 s (bands at 34 k-points) on 16 vCPUs (AMD EPYC), summing to 49 s.", "Together these used 85 vCPU-minutes."]}}